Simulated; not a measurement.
{"material": "A free film of monoclinic (P2₁/c) Hf0.5Zr0.5O2 with (001) faces, 6 layers of cations thick, in a 2×1 cell, at its crystal's own lattice, bare, doped with 1 × (1 Be for Hf and 1 O vacancy) in the cell", "series": ["A free film of Hf0.5Zr0.5O2, 6 layers of cations thick, with 4 in each, at its crystal's own lattice, doped with 1 × (1 Be for Hf and 1 O vacancy) in the cell. What changes is the phase and its face.", "A free film of monoclinic (P2₁/c) Hf0.5Zr0.5O2 with (001) faces, 6 layers of cations thick, in a 2×1 cell, at its crystal's own lattice, bare, doped with 1 × (a dopant's neutral group) in the cell. What changes is the dopant.", "A free film of a compound in the phase monoclinic (P2₁/c) with (001) faces, 6 layers of cations thick, in a 2×1 cell, at its crystal's own lattice, bare, doped with 1 × (1 Be for the host's cation and 1 O vacancy) in the cell. What changes is the compound."], "method": "Plane-wave PAW DFT in VASP 6.6.1, with static nuclei and a 600 eV cutoff, on a neutral periodic film of Zr12Hf11BeO47 with 14 Å of vacuum and a dipole correction. It was cut from the crystal's r²SCAN+rVV10 structure (indexed on a cell of 5.109, 5.208 and 5.269 Å at 90.0°, 99.2° and 90.0°), with a face of 10.217 × 5.208 Å at 90.0°. Hf and Zr fill alternate planes, which cross the film. Energies are on a 1×2 k-mesh that is shifted off Γ. Levels are on a 1×2 one with Γ, which can miss a band's edge, and so are HSE06's energies, as differences from r²SCAN+rVV10's. One-shot HSE06 is HSE06's energy and levels on r²SCAN+rVV10's orbitals, without self-consistency. There is no vibrational energy, substrate or electrode. The cell has 24 cation sites, 4 in each layer, so the dopants aren't dilute. At each depth the learned potential PET-MAD, with an electrostatic term of ours, searched their sites and surroundings, from the undoped film's r²SCAN+rVV10 structure. The dopants stay in the named layers of cations, or for an anion beside them, and anything that only balances their charge may lie about a layer further. The middle is only 2 layers under a face's, so it isn't the bulk. It is both central layers, which dopants may share, so the sign of the vacuum's step there can depend on which the search took. A dopant may also take a Zr's place, and that Zr then takes a nearby Hf's in its layer. r²SCAN+rVV10 relaxed the lowest few, with every atom free and steps from PET-MAD, and the other functionals' values are single points on the lowest that keeps the phase, or failing that the lowest. For the solution energy the undoped film takes up 1 cation of wurtzite BeO and gives off 1 cation of monoclinic HfO2. By our own mark, a doped film keeps its phase if the bonds of the half of its cations that lie furthest from the dopants are, as vectors, within 0.16 Å of the undoped film's on average.", "known_errors": ["r²SCAN+rVV10's segregation energies, against 4 estimated from annealed surfaces (Y in ZrO2 and Al2O3, Ca in MgO and Mg in Al2O3): 143% off on average (our mark is 50%), and 3 are too large in size; 4 of 4 have the right sign. This missed our marks. Their trends across dopants, and the solution energies, are unchecked.", "The crystals' ionisation energies in HSE06, one-shot or self-consistent, against 9 from photoemission on oxides and GaN: 7% off on average (our mark is 10%), and 3 are too large in size; the changes between them are 71% off (mark 50%), and 24 of 27 go the right way. This missed our marks.", "A search with twice the effort, from another seed, found a lower form, by over 0.05 eV a cell, in 3 of 35 of the dopants' depths that keep their phase. The largest gain was 1.05 eV a cell, or 70% of their mean solution energy.", "In PBEsol, Quantum ESPRESSO's energies for each area differ from VASP's by 1.1% on average, in 82 of our bare films.", "On average over the 306 of our bare Hf0.5Zr0.5O2 films that had both, one-shot HSE06 differs from self-consistent HSE06 by 0.2% in the energy for each area, +0.05 eV (+0.6%) in the ionisation energy and +0.13 eV (+2.4%) in the gap.", "A dopant's own empty level may be further off. One-shot gaps are wider than self-consistent ones by 10% in TiO2, 32% in CeO2, and within 5% of them in our other compounds that had both.", "A doped film often has several nearly tied forms, and which is lowest can change the vacuum's step by 1 eV, or as much as its whole size."], "thickness_at_the_crystal's_density_nm": 1.56, "segregation_energy_eV_per_Be": {"about": "The film's energy with the dopants there, over that with them in its middle.", "in the top layer": {"r²SCAN+rVV10": -1.89, "r²SCAN": -1.788, "PBEsol": -1.822, "LDA": -2.006, "one-shot HSE06": -1.787, "methods_agree_on_the_sign": "yes"}, "in the second layer": {"r²SCAN+rVV10": -0.65, "r²SCAN": -0.657, "PBEsol": -0.824, "LDA": -0.805, "one-shot HSE06": -0.815, "methods_agree_on_the_sign": "yes"}}, "about_the_edges": "Against the vacuum beside each face. The film's own edges are its last filled and first empty levels, wherever in the film they lie.", "the_undoped_film's_own_edges_eV": {"r²SCAN+rVV10": {"top": {"ionisation_energy": 7.33, "electron_affinity": 3.25}, "bottom": {"ionisation_energy": 7.81, "electron_affinity": 3.73}, "gap": 4.08}, "one-shot HSE06": {"top": {"ionisation_energy": 8.1, "electron_affinity": 2.8}, "bottom": {"ionisation_energy": 8.58, "electron_affinity": 3.28}, "gap": 5.3}}, "about_the_sites": "Coordinations are Hoppe's effective ones, with their weighted bond lengths, and charges are Bader's. A vacancy's place is the undoped film's O site that is left over when the others are paired with the doped film's anions. Those often move so that two or more sites share the vacancy, and another of them, a few Å away, could then as well have been given.", "with_the_dopants": {"in the top layer": {"search": "PET-MAD relaxed 584 starts, of which 0 left the phase, and r²SCAN+rVV10 relaxed 3. Of PET-MAD's starts, 12 came from the forms that like dopants or hosts take. The others ended +0.02 and +0.03 eV from this one.", "r²SCAN+rVV10_change_in_the_bonds_far_from_them_A": 0.01, "that_change_in_each_layer_from_the_top_A": [0.55, 0.15, 0.03, 0.01, 0.01, 0.0], "solution_energy_eV_per_Be": {"r²SCAN+rVV10": 0.483, "r²SCAN": 0.511, "PBEsol": 0.467, "LDA": 0.45, "one-shot HSE06": 0.567, "methods_agree_on_the_sign": "yes"}, "change_from_the_undoped_film_in_the_top's_vacuum_over_the_bottom's_eV": {"LDA": -0.22}, "the_film's_own_edges_eV": {"r²SCAN+rVV10": {"top": {"ionisation_energy": 7.02, "electron_affinity": 3.03}, "bottom": {"ionisation_energy": 7.73, "electron_affinity": 3.73}, "gap": 4.0}, "one-shot HSE06": {"top": {"ionisation_energy": 7.79, "electron_affinity": 2.55}, "bottom": {"ionisation_energy": 8.49, "electron_affinity": 3.26}, "gap": 5.24}}, "r²SCAN+rVV10_sites": [{"what": "Be", "depth_under_the_top_layer_A": 0.14, "coordination": 2.8, "bond_A": 1.599, "bader_charge_e": 1.74}, {"what": "O vacancy", "depth_under_the_top_layer_A": -1.21, "distances_to_those_before_A": [3.03]}]}, "in the second layer": {"search": "PET-MAD relaxed 737 starts, of which 3 left the phase, and r²SCAN+rVV10 relaxed 7. Of PET-MAD's starts, 24 came from the forms that like dopants or hosts take. The others ended +0.02, +0.10, +0.10, +0.62, +0.65 and +0.72 eV from this one.", "r²SCAN+rVV10_change_in_the_bonds_far_from_them_A": 0.07, "that_change_in_each_layer_from_the_top_A": [0.75, 0.73, 0.1, 0.06, 0.05], "solution_energy_eV_per_Be": {"r²SCAN+rVV10": 1.723, "r²SCAN": 1.642, "PBEsol": 1.465, "LDA": 1.651, "one-shot HSE06": 1.539, "methods_agree_on_the_sign": "yes"}, "change_from_the_undoped_film_in_the_top's_vacuum_over_the_bottom's_eV": {"r²SCAN+rVV10": 0.5, "r²SCAN": 0.5, "PBEsol": 0.43, "LDA": 0.45}, "the_film's_own_edges_eV": {"r²SCAN+rVV10": {"top": {"ionisation_energy": 8.15, "electron_affinity": 3.7}, "bottom": {"ionisation_energy": 8.13, "electron_affinity": 3.68}, "gap": 4.45}, "one-shot HSE06": {"top": {"ionisation_energy": 8.9, "electron_affinity": 3.21}, "bottom": {"ionisation_energy": 8.88, "electron_affinity": 3.19}, "gap": 5.69}}, "r²SCAN+rVV10_sites": [{"what": "Be", "depth_under_the_top_layer_A": 3.07, "coordination": 3.9, "bond_A": 1.706, "bader_charge_e": 1.75}, {"what": "O vacancy", "depth_under_the_top_layer_A": 1.43, "distances_to_those_before_A": [3.19]}]}, "in the middle": {"search": "PET-MAD relaxed 648 starts, of which 144 left the phase, and r²SCAN+rVV10 relaxed 6. Of PET-MAD's starts, 19 came from the forms that like dopants or hosts take. The others ended -0.02 (out of the phase), +0.18, +0.18, +0.18 and +0.18 eV from this one.", "r²SCAN+rVV10_change_in_the_bonds_far_from_them_A": 0.14, "that_change_in_each_layer_from_the_top_A": [0.05, 0.08, 0.24, 0.6, 0.31], "solution_energy_eV_per_Be": {"r²SCAN+rVV10": 2.373, "r²SCAN": 2.299, "PBEsol": 2.289, "LDA": 2.456, "one-shot HSE06": 2.354, "methods_agree_on_the_sign": "yes"}, "change_from_the_undoped_film_in_the_top's_vacuum_over_the_bottom's_eV": {"PBEsol": -0.29, "LDA": -0.29}, "the_film's_own_edges_eV": {"r²SCAN+rVV10": {"top": {"ionisation_energy": 7.34, "electron_affinity": 3.33}, "bottom": {"ionisation_energy": 8.14, "electron_affinity": 4.13}, "gap": 4.01}, "one-shot HSE06": {"top": {"ionisation_energy": 8.11, "electron_affinity": 2.85}, "bottom": {"ionisation_energy": 8.91, "electron_affinity": 3.64}, "gap": 5.27}}, "r²SCAN+rVV10_sites": [{"what": "Be", "depth_under_the_top_layer_A": 8.04, "coordination": 3.0, "bond_A": 1.571, "bader_charge_e": 1.73}, {"what": "O vacancy", "depth_under_the_top_layer_A": 7.23, "distances_to_those_before_A": [2.8]}]}}, "r²SCAN+rVV10_structure_with_the_dopants_in_the_top_layer": {"cell_A": [[10.217, 0.0, 0.0], [0.0, 5.208, 0.0], [0.0, 0.0, 29.3]], "fractional_positions": {"O": "0.6869 0.7465 0.7604; 0.9669 0.1744 0.7511; 0.4623 0.2568 0.7435; 0.9274 0.6733 0.7055; 0.4245 0.7832 0.7029; 0.7265 0.2695 0.6902; 0.2448 0.2090 0.6885; 0.1739 0.7082 0.6726; 0.6979 0.7790 0.6711; 0.9939 0.2655 0.6578; 0.5029 0.3448 0.6554; 0.9650 0.7941 0.6145; 0.4606 0.8275 0.6145; 0.7727 0.2514 0.5966; 0.2721 0.2586 0.5964; 0.2315 0.7473 0.5853; 0.7310 0.7411 0.5842; 0.0434 0.1834 0.5682; 0.5437 0.1964 0.5662; 0.0057 0.6838 0.5250; 0.5070 0.6920 0.5243; 0.8149 0.2427 0.5061; 0.3150 0.2471 0.5057; 0.2716 0.7547 0.4967; 0.7743 0.7533 0.4941; 0.0831 0.2973 0.4785; 0.5835 0.3014 0.4770; 0.0504 0.7975 0.4327; 0.5564 0.7938 0.4326; 0.8561 0.2521 0.4170; 0.3566 0.2473 0.4168; 0.3147 0.7390 0.4083; 0.8165 0.7488 0.4035; 0.1196 0.2036 0.3893; 0.6199 0.2221 0.3874; 0.1206 0.7342 0.3379; 0.6176 0.7807 0.3343; 0.8873 0.2567 0.3309; 0.3728 0.1789 0.3284; 0.3769 0.6878 0.3236; 0.8729 0.7622 0.3129; 0.1576 0.2825 0.2966; 0.6519 0.3342 0.2943; 0.1033 0.7822 0.2472; 0.3900 0.8450 0.2426; 0.6704 0.8305 0.2410; 0.8993 0.2800 0.2396", "Zr": "0.8105 0.9621 0.7274; 0.0741 0.4074 0.7134; 0.3377 0.5567 0.6435; 0.8377 0.5403 0.6416; 0.8841 0.9526 0.5525; 0.3851 0.9612 0.5520; 0.4253 0.5406 0.4629; 0.9270 0.5354 0.4620; 0.4678 0.9535 0.3735; 0.9715 0.9575 0.3713; 0.0076 0.5126 0.2782; 0.5334 0.6498 0.2733", "Hf": "0.5702 0.5287 0.7189; 0.6159 0.0620 0.6296; 0.1291 0.0164 0.6291; 0.1633 0.4506 0.5398; 0.6658 0.4584 0.5381; 0.2059 0.0365 0.4494; 0.7080 0.0456 0.4484; 0.2528 0.4404 0.3595; 0.7393 0.4785 0.3578; 0.2471 0.9300 0.2850; 0.7833 0.0661 0.2754", "Be": "0.3819 0.0738 0.7134"}}, "run_times": ["a crystal's r²SCAN+rVV10 relaxation in VASP, with steps from PET-MAD, 7 runs (12 to 24 atoms): 246 to 776 s each on 16 vCPUs (AMD EPYC, Intel Xeon).", "a search of the faces with the learned potential PET-MAD, 4 runs (36 to 72 atoms): 219 to 600 s each on 16 vCPUs (AMD EPYC, Intel Xeon).", "a film's r²SCAN+rVV10 relaxation in VASP, with steps from PET-MAD, 20 runs (36 to 72 atoms): 715 to 1,804 s each on 16 vCPUs (AMD EPYC, Intel Xeon).", "a search of the dopants' sites with the learned potential PET-MAD, 12 runs (71 atoms): 209 to 533 s each on 32 vCPUs (AMD EPYC, Intel Xeon).", "a search of the dopants' sites with the learned potential PET-MAD, 14 runs (71 atoms): 16 to 188 s each on 8 vCPUs (AMD EPYC, Intel Xeon).", "a film's single points in VASP, in r²SCAN+rVV10, r²SCAN, PBEsol and the LDA, with Bader's charges by critic2, 4 runs (71 to 72 atoms): 1,448 to 2,054 s each on 16 vCPUs (AMD EPYC, Intel Xeon).", "a film's one-shot HSE06 single point in VASP, after one in r²SCAN+rVV10, 4 runs (71 to 72 atoms): 787 to 1,496 s each on 16 vCPUs (AMD EPYC).", "a crystal's single points in VASP, in r²SCAN+rVV10, r²SCAN, PBEsol and the LDA, with Bader's charges by critic2, 2 runs (4 to 24 atoms): 53 to 379 s each on 8 vCPUs (AMD EPYC).", "a crystal's one-shot HSE06 single point in VASP, after one in r²SCAN+rVV10 (24 atoms): 148 s on 16 vCPUs (AMD EPYC).", "a crystal's r²SCAN+rVV10 relaxation in VASP, with steps from PET-MAD (4 atoms): 88 s on 8 vCPUs (AMD EPYC).", "a crystal's one-shot HSE06 single point in VASP, after one in r²SCAN+rVV10, 2 runs (4 to 12 atoms): 38 to 135 s each on 8 vCPUs (AMD EPYC).", "a crystal's single points in VASP, in r²SCAN+rVV10, r²SCAN, PBEsol and the LDA, with Bader's charges by critic2 (12 atoms): 176 s on 16 vCPUs (AMD EPYC)."]}